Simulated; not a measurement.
{"formula": "CsZn2HP2O8", "space_group": "Cmce", "property": "elastic stiffness", "method": {"name": "r²SCAN, from the stresses under strains of about 1% with the atoms relaxed, at 0 K", "program": "dft", "known_error": "In our tests of r²SCAN on semiconductors and insulators without moments, the bulk modulus was typically 6% from the measured one (167 crystals), and the shear modulus 4%, mostly too high (57)."}, "notes": ["The constants are the independent ones, in Voigt's notation, with x along a and y in the plane of a and b.", "The first three moduli are a polycrystal's, as Hill's means of Reuss's and Voigt's bounds, and they give the sound speeds and the Debye temperature. The hydrostatic bulk modulus is a single crystal's, in the limit of zero pressure. The minimum conductivity is Cahill's estimate of what vibrations alone would carry in the same solid fully disordered, at high temperature, and isn't the crystal's.", "An elastically stable crystal can still have unstable vibrations.", "The remaining notes are on the crystal's structure and ground state.", "The gap in r²SCAN is typically 20 to 30% too narrow, by our tests."], "structure": {"cell": {"a": 6.572, "b": 15.94, "c": 7.806}, "sites": [["Cs", "4a", 0, 0, 0], ["Zn", "8e", 0.25, 0.2325, 0.25], ["H", "4b", 0.5, 0, 0], ["P", "8f", 0, 0.1426, 0.5416], ["O", "8f", 0, 0.0522, 0.611], ["O", "8f", 0, 0.203, 0.7016], ["O", "16g", 0.1946, 0.1585, 0.4397]], "relaxed_in": "r²SCAN", "starting_structure": "a calculated one from the Materials Project"}, "values": {"bulk_modulus_GPa": 42.9, "shear_modulus_GPa": 19.3, "young_modulus_GPa": 50.4, "poisson_ratio": 0.3, "elastically_stable": true, "elastic_constants_GPa": {"C11": 63.2, "C12": 33.0, "C13": 23.5, "C22": 90.3, "C23": 30.8, "C33": 65.9, "C44": 23.1, "C55": 21.2, "C66": 11.9}, "density_g_per_cm3": 3.69, "hydrostatic_bulk_modulus_GPa": 41.9, "bulk_modulus_bounds_GPa": [41.9, 43.8], "shear_modulus_bounds_GPa": [18.6, 20.0], "universal_anisotropy_index": 0.42, "bulk_over_shear_modulus": 2.22, "young_moduli_along_x_y_z_GPa": [48.4, 67.1, 52.5], "linear_compressibilities_along_x_y_z_per_TPa": [10.1, 4.09, 9.66], "longitudinal_sound_speed_km_per_s": 4.31, "transverse_sound_speed_km_per_s": 2.29, "mean_sound_speed_km_per_s": 2.56, "debye_temperature_K": 312, "minimum_lattice_thermal_conductivity_W_per_m_K": 0.83}, "ground_state": {"method": "r²SCAN", "program": "dft", "energy_above_hull_meV_per_atom": 0, "magnetic_order": "none"}, "run_times": {"this_property": ["r²SCAN relaxation in a fixed cell for the elastic constants, 7 runs (28 atoms, 48 k-points): from 9 s (1 step) to 29 s (6 steps) on 16 vCPUs (AMD EPYC), summing to 2.7 min."]}}